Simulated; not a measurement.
{"formula": "Cs3TlCo2Br8", "space_group": "P-3m1", "property": "refractive index and optical absorption", "method": {"name": "r²SCAN+U+rVV10 by independent particles, moved to HSE06's gap, without excitons, local fields, phonons or spin–orbit coupling", "program": "dft", "known_error": "We have no test on magnets, and in our tests on 54 other crystals with direct gaps over 1.2 eV, it missed the refractive index measured below the gap by 3% on average."}, "notes": ["In a magnet one shift for all transitions is crude, and those within an ion's own shell, which colour many such crystals, are missing. If p, d or f levels of Tl form a band edge, spin–orbit coupling mixes them, which can brighten a weak or forbidden transition, though not one that parity forbids.", "Spin–orbit coupling, which is left out, narrows the band gap by an estimated 0.09 eV, and may move the onsets by as much.", "The onsets share the error of HSE06's gap. In our tests on 44 magnetic insulators of 3d metals, HSE06 missed the measured gap, mostly an edge of absorption, by 0.7 eV on average, and was usually too wide.", "The remaining notes are on the crystal's structure and ground state.", "In our tests on five chlorides and bromides, the gap in r²SCAN with a U was up to 1.5 eV too narrow.", "r²SCAN+U+rVV10 can choose the wrong magnetic order, or give one to a crystal that really has none."], "structure": {"cell": {"a": 7.79, "c": 10.13}, "sites": [["Cs", "1a", 0, 0, 0], ["Cs", "2d", "1/3", "2/3", 0.381], ["Tl", "1b", 0, 0, 0.5], ["Co", "2d", "1/3", "2/3", 0.8078], ["Br", "2d", "1/3", "2/3", 0.0408], ["Br", "6i", 0.1708, 0.8292, 0.7074]], "relaxed_in": "r²SCAN+U+rVV10 (U = 2.3 eV on Co)", "starting_structure": "a calculated one from the Alexandria database"}, "values": {"refractive_index_at_long_wavelengths": 1.79, "electronic_permittivity": 3.19, "refractive_index_at_589_nm": 1.83, "refractive_index_at_589_nm_by_polarisation": {"across c": 1.81, "along c": 1.88}, "birefringence_at_long_wavelengths": 0.058, "birefringence_at_589_nm": 0.065, "abbe_number": 22, "onset_of_direct_absorption_at_1_per_μm_eV": 3.8, "onset_above_band_gap_eV": 0.03, "onset_of_direct_absorption_at_10_per_μm_eV": 3.87, "direct_absorption_at_589_nm_per_μm": 0, "efficiency_of_an_ideal_solar_cell_0.5_μm_thick_by_direct_absorption_percent": 0.3}, "ground_state": {"method": "r²SCAN+U+rVV10", "program": "dft", "energy_above_hull_meV_per_atom": 53, "magnetic_order": "antiferromagnetic"}, "notes_on_the_results": {"notes": ["Every transition is moved up by 0.84 eV, which makes the least direct gap 3.80 eV, as in HSE06. The band gap in HSE06 is 3.77 eV, and without phonons nothing is absorbed between the two.", "The transition across r²SCAN+U+rVV10's least direct gap, at K, is weak: its Kane energy 2|p|²/m is 0.20 eV, as a mean over polarisations (0.30 across c and 0.00 along c). The first transition at that point whose mean Kane energy is 1 eV or more lies 1.84 eV higher. But absorption is strong just above that gap, so the transition across the least direct gap doesn't describe the edge.", "The polarisations' onsets lie close together: their spread, from where one reaches 1 per μm to where all do, is 0.08 eV.", "Up to 11 eV, the mean ε₂, smoothed by 0.1 eV, has 5 peaks, of which the lowest in energy and the most prominent are 1.2 at 4.2 eV, 2.6 at 6.3 eV, 3.5 at 8.6 eV and 3.3 at 9.9 eV."]}, "run_times": {"this_property": ["HSE06 single point with band energies (14 atoms, 18 k-points, bands at 2 k-points, spin-polarised): 1.8 min on 16 vCPUs (Intel Xeon).", "r²SCAN+U+rVV10 single point with independent-particle optics (14 atoms, 100 k-points, 165 bands, k·p interpolation between the k-points, spin-polarised): 1.9 min on 16 vCPUs (Intel Xeon).", "r²SCAN+U+rVV10 single point with independent-particle optics (14 atoms, 100 k-points, 1 k-point for the optics, 46 empty bands, spin-polarised): 88 s on 16 vCPUs (Intel Xeon).", "Together these used 82 vCPU-minutes."]}}